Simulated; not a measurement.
{"formula": "Ca6Mg2N", "space_group": "Fm-3m", "property": "plasma frequency and Fermi velocity", "method": {"name": "r²SCAN", "program": "The DFT code and BoltzTraP2 26.3.1", "known_error": "In our tests on 28 metals, its plasma frequencies missed the measured ones by 13% in the median and were mostly too high, most of all in the magnets Fe and FeSn, at 1.7 and 2.6 times the measured."}, "notes": ["BoltzTraP2 interpolated the bands from 84 irreducible k-points. The sums over the Fermi surface are at 300 K, without spin–orbit coupling. The plasma frequency is Drude's, unscreened. All electrons are taken to have one mean free path λ, which isn't calculated. Correlations that make electrons heavier are left out.", "These are the figures of the magnetic order that is given, and can change much with that order."], "caution": "The crystal's structure or ground state is in some doubt; see the notes after the results.", "values": {"plasma_frequency_eV": 3.55, "rms_fermi_velocity_1e5_m_per_s": 4.9, "resistivity_times_mean_free_path_1e-16_ohm_m2": 20.5, "spin_polarisation_of_current_percent": -25}, "structure": {"cell": {"a": 10.315}, "sites": [["Ca", "24e", 0.2353, 0, 0], ["Mg", "8c", 0.25, 0.25, 0.25], ["N", "4a", 0, 0, 0]], "relaxed_in": "r²SCAN", "starting_structure": "a calculated one from the Alexandria database"}, "ground_state": {"method": "r²SCAN", "program": "dft", "energy_above_hull_meV_per_atom": 0, "magnetic_order": "ferromagnetic", "kind_of_order_is_decided_in_this_method": false}, "notes_on_the_results": {"notes": ["The mean plasma frequency is 2.17 eV for the majority spin and 2.81 eV for the minority spin, which add in squares. In these sums the two spins have 0.35 and 0.26 states per eV and atom, with root-mean-square velocities of 3.95 and 5.96 × 10⁵ m/s. With one relaxation time, the current's spin polarisation is 25%, in favour of the minority spin.", "The remaining notes are on the crystal's structure and ground state.", "The magnetic order is undecided, since a rougher run with opposed spins, which are slight within the atomic spheres, ended near or below parallel spins and wasn't followed up. DFT often gives a metal weak moments that the real one lacks, so this one's may not be real."]}, "run_times": {"this_property": ["r²SCAN single point with band energies, 5 runs (9 atoms, 7×7×7 k-mesh, spin-polarised): from 9 s (bands at 20 k-points) to 24 s (bands at 320 k-points) on 16 vCPUs (AMD EPYC), summing to 80 s.", "BoltzTraP2, band interpolation and Boltzmann transport, 3 runs (9 atoms): from 5 s (13 bands, 20 irreducible k-points) to 9 s (12 bands, 35 irreducible k-points) on 4 vCPUs (AMD EPYC), summing to 21 s.", "Together these used 23 vCPU-minutes."]}}